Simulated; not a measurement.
{"reaction": "[ZnI2]2 → 2 ZnI2", "what": "Splitting the dimer of zinc diiodide, in the gas", "about": "Each species is calculated as one uncharged molecule in vacuum, in its lowest form found, whatever its form in a real solid, liquid or vapour. Molecules are chosen to fill series, and some have never been made.", "series": ["Splitting the dimer of MI2, in the gas", "Splitting the dimer of ZnIZ, in the gas", "Splitting the dimer of ZnZ2, in the gas"], "method": {"program": "The DFT code, in Gaussian basis sets, with all electrons and scalar relativity (X2C).", "structures": "Shapes, conformers and spins were searched with the learned potential OrbMol-v2. The lowest few of each spin were then relaxed in PBE0-D3(BJ), which also gave the harmonic vibrations. That used x2c-TZVPPall on C and H, and the energies' basis on other atoms.", "energies": "Single points on those structures, each with a search for lower electronic states, in x2c-TZVPPall (quadruple zeta from K on) with added diffuse functions, and with no counterpoise correction. Open shells are unrestricted, and so is a singlet where that lowers it. Each species has the spin that is lowest in ωB97M-V, which is the main method. ωB97M(2) is a double hybrid.", "CCSD(T)": "On restricted Hartree–Fock orbitals, in x2c-TZVPPall, plus MP2's change on going to x2c-QZVPPall with added diffuse functions. Hf to Hg instead have cc-pwCVTZ-PP and cc-pwCVQZ-PP, with core potentials. The valence is correlated, with any shells just under it, and the rest is frozen. It isn't extrapolated to a complete basis.", "thermal_terms": "An ideal gas at 1 bar, of rigid rotors with PBE0-D3(BJ)'s unscaled harmonic vibrations. The entropy of modes under about 100 cm⁻¹ is damped by Grimme's formula. Only one conformer counts, so entropies and free energies of floppy molecules are rough. All the methods share these terms, and the spin–orbit shift.", "charges_and_bond_orders": "Intrinsic charges and spin populations come from the DFT code's own form of intrinsic atomic orbitals, and bond orders are Wiberg–Mayer indices in similar orbitals.", "spin_orbit_coupling": "Its shift is that of self-consistent two-component PBE0, in a triple-zeta basis with spin–orbit core potentials on heavy atoms. A light degenerate radical has its first-order lowering instead, and a free F, Cl or Br atom has its hydride's shift plus that lowering (an atom's from the DFT code's built-in PBE atom)."}, "check_against_measurements": "This reaction counts as unchecked, as the check had too few cases like it. On 20 measured enthalpies of splitting dimers (halides of Li, Na, K, Al, Ga, In, Sn and Fe, and Al2Me6), ωB97M-V is off by a mean of 5 kJ/mol (3.1%), and passes the marks that were set beforehand.", "check_of_the_search": "Of 139 random reactions that were searched again, with 2.5 times the effort and other random starts, 0 of 263 species and 2 of 32 saddles came out over 4 kJ/mol lower. The largest fall in a barrier was 41 kJ/mol (13%). The reaction enthalpies moved by a mean of 0.1 kJ/mol (0.04%). That leaves out 1 whose repeat hadn't ended.", "products_less_reactants": {"enthalpy_at_298_K_kJ_per_mol": {"ωB97M-V": 75.4, "PBE0-D3(BJ)": 84.3, "r²SCAN-D4": 80.3, "ωB97M(2)": 77.3, "CCSD(T)": 79.1}, "agreement": "The 5 values agree on its sign. They span 9 kJ/mol, or 12% of ωB97M-V's.", "its_parts_kJ_per_mol": {"ωB97M-V electronic energy": 78.1, "spin–orbit shift": -0.3, "PBE0-D3(BJ) zero-point energy": -1.0, "heating to 298 K": -1.3}, "PBE0-D3(BJ)_entropy_at_298_K_J_per_mol_K": 138, "ωB97M-V_Gibbs_energy_at_1_bar_kJ_per_mol": {"298 K": 34, "500 K": 4, "700 K": -26}, "D3(BJ)_dispersion's_part_of_PBE0's_value_kJ_per_mol": 19.7}, "ceilings_on_the_rate": {"method": "A rough ceiling, as no path was searched: the equilibrium constant, times the rate at which the two products would rejoin if every collision of hard spheres 5 Å across did so, and at most kT/h. A barrier to rejoining, a change of spin or the need to line up makes the real rate lower, perhaps by powers of ten. It's the forward rate alone, in the high-pressure limit, so a small molecule at a reactor's pressure can be far slower, and a surface far faster. The rates aren't checked against measurements, and an error of 10 kJ/mol changes one 8-fold at 300 °C. The methods share their entropies, whose error can be tenfold too, and isn't in the spread.", "200 °C": {"log10_of_the_rate_per_s": {"ωB97M-V": 8.3, "PBE0-D3(BJ)": 7.3, "r²SCAN-D4": 7.7, "ωB97M(2)": 8.1, "CCSD(T)": 7.9}, "spread_across_methods_in_powers_of_ten": 1.0, "in_ωB97M-V": {"set_by": "the products' parting", "ΔH_kJ_per_mol": 74, "log10_of_the_prefactor_of_exp(−ΔH/RT)_per_s": 16.4}}, "300 °C": {"log10_of_the_rate_per_s": {"ωB97M-V": 9.8, "PBE0-D3(BJ)": 8.9, "r²SCAN-D4": 9.3, "ωB97M(2)": 9.6, "CCSD(T)": 9.4}, "spread_across_methods_in_powers_of_ten": 0.8, "in_ωB97M-V": {"set_by": "the products' parting", "ΔH_kJ_per_mol": 73, "log10_of_the_prefactor_of_exp(−ΔH/RT)_per_s": 16.4}}, "400 °C": {"log10_of_the_rate_per_s": {"ωB97M-V": 10.8, "PBE0-D3(BJ)": 10.1, "r²SCAN-D4": 10.4, "ωB97M(2)": 10.6, "CCSD(T)": 10.5}, "spread_across_methods_in_powers_of_ten": 0.7, "in_ωB97M-V": {"set_by": "the products' parting", "ΔH_kJ_per_mol": 72, "log10_of_the_prefactor_of_exp(−ΔH/RT)_per_s": 16.4}}}, "species": [{"species": "[ZnI2]2", "name": "zinc diiodide dimer", "formula": "I4Zn2", "spin": "singlet", "starts_relaxed": {"by the learned potential": 40, "by DFT, until clearly higher": 3}, "in_PBE0-D3(BJ)": {"bonds_to_the_centre": [{"ligand": "I", "count": 2, "binds": "bridging", "distances_Å": {"Zn–I": [2.606, 2.607]}, "sum_of_those_bonds'_orders": 0.62, "ligand's_intrinsic_charge_e": -0.58}, {"ligand": "I", "count": 2, "distances_Å": {"Zn–I": 2.427}, "bond_order": 0.56, "relaxed_force_constant_N_per_m": 167, "ligand's_intrinsic_charge_e": -0.61}], "angles_degrees": {"I–Zn–I": [100, 130]}, "distance_between_the_centres_Å": 3.35, "bond_order_between_the_centres": 0.0, "centre's_charge_e": {"intrinsic": 1.19, "Bader": 0.82}, "dipole_moment_D": 0.02, "highest_filled_level_eV": -7.55, "orbital_gap_eV": 5.36, "zero_point_energy_kJ_per_mol": 8.6, "entropy_at_298_K_J_per_mol_K": 480, "strongest_harmonic_infrared_bands_[cm⁻¹,km/mol]": [[121, 5], [195, 36], [272, 112]], "atoms_Å": "Zn 0.000 0.000 0.000; I -2.115 -0.679 -1.362; I 1.134 -1.163 1.803; Zn -1.557 1.600 -2.498; I 0.554 2.283 -1.128; I -2.680 2.754 -4.314"}}, {"species": "ZnI2", "name": "zinc diiodide", "formula": "I2Zn", "spin": "singlet", "starts_relaxed": {"by the learned potential": 8, "by DFT, until clearly higher": 3}, "in_PBE0-D3(BJ)": {"bonds_to_the_centre": [{"ligand": "I", "count": 2, "distances_Å": {"Zn–I": 2.396}, "bond_order": 0.58, "relaxed_force_constant_N_per_m": 184, "ligand's_intrinsic_charge_e": -0.58}], "angles_degrees": {"I–Zn–I": [180]}, "centre's_charge_e": {"intrinsic": 1.16, "Bader": 0.79}, "dipole_moment_D": 0.0, "highest_filled_level_eV": -7.86, "orbital_gap_eV": 5.98, "zero_point_energy_kJ_per_mol": 3.8, "entropy_at_298_K_J_per_mol_K": 309, "strongest_harmonic_infrared_bands_[cm⁻¹,km/mol]": [[344, 49]], "atoms_Å": "Zn 0.000 0.000 0.000; I 2.240 -0.206 0.824; I -2.240 0.205 -0.824"}}], "notes_on_the_results": {"remarks": ["The dimer is bridged by 2 I."]}, "run_times": ["search over shapes, conformers and spins, with the learned potential OrbMol-v2, 2 runs (3 to 6 atoms): 8 to 26 s each on 4 vCPUs (Intel Xeon).", "PBE0-D3(BJ) relaxations and vibrations, in the DFT code (6 atoms): 1,241 s on 8 vCPUs (AMD EPYC).", "single points in four functionals, with PBE0's charges and bond orders, in the DFT code (6 atoms): 177 s on 8 vCPUs (AMD EPYC).", "PBE0-D3(BJ) relaxations and vibrations, in the DFT code (3 atoms): 304 s on 4 vCPUs (AMD EPYC).", "single points in four functionals, with PBE0's charges and bond orders, in the DFT code (3 atoms): 68 s on 4 vCPUs (AMD EPYC).", "PBE0 single points without and with spin–orbit coupling, in the DFT code (6 atoms): 25 s on 8 vCPUs (AMD EPYC).", "CCSD(T) in a triple-zeta basis, and MP2 in a quadruple-zeta one, in the DFT code (6 atoms): 471 s on 16 vCPUs (AMD EPYC).", "PBE0 single points without and with spin–orbit coupling, in the DFT code (3 atoms): 9 s on 4 vCPUs (AMD EPYC).", "CCSD(T) in a triple-zeta basis, and MP2 in a quadruple-zeta one, in the DFT code (3 atoms): 14 s on 8 vCPUs (AMD EPYC)."]}